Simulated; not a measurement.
{"formula": "MoF3", "space_group": "R-3c", "property": "surface energy and band edges", "of": {"face": "(0 0 0 1)", "termination": "half a plane of Mo, with 3 F at 1.22 Å beneath it as cut"}, "method": {"name": "r²SCAN+U (U = 2.7 eV on Mo) on a slab, with HSE06 for the band edges that are marked so", "program": "dft", "known_error": "Magnets with a gap are untested, and on ten faces of other crystals ionisation energies were on average 0.8 eV too low in r²SCAN and 0.4 eV off in HSE06, and up to 1.7 and 1.1 too low. No slab in those tests had a U."}, "notes": ["The slab was started in the crystal's magnetic order, and no other was tried at the face.", "The band edges are the crystal's own, and leave out the face's states in the gap.", "The moments are sizes, for each element's outermost atoms, however deep those lie. Each is within a sphere whose radius is about 0.4 of its atom's shortest bond, so a change in that bond at the face changes the value by that alone.", "The cut leaves half of one plane on each side, and a face that ends in a whole plane can have very different values.", "The cut breaks 12.9 Mo–F (2.06 Å) bonds per nm², for the two new faces together.", "With a U, the d or f electrons at a face may have several states, and no other was sought.", "The slab is bare and stoichiometric. A learned potential (PET-OMat) chose its cut and starting positions, from which r²SCAN+U relaxed it, with its middle held. A reconstruction may have been missed.", "The remaining notes are on the crystal's structure and ground state.", "The gap in r²SCAN+U may be too narrow, but a U on Mo or W can also open a gap in a crystal that is really a metal.", "r²SCAN+U can choose the wrong magnetic order, or give one to a crystal that really has none."], "caution": "Some of these results are doubtful; see the notes after them.", "values": {"surface_energy_J_per_m2": 1.27, "ionisation_energy_eV": 7.3, "electron_affinity_eV": 2.97, "ionisation_energy_hse06_eV": 7.02, "electron_affinity_hse06_eV": 2.99, "gap_at_face_eV": 2.14, "filled_surface_states_above_valence_top_eV": 0.53, "empty_surface_states_below_conduction_bottom_eV": 1.67, "tensile_surface_stress_averaged_over_directions_N_per_m": -0.3, "outer_atoms_move_out_from_slab_middle_A": {"Mo": -1.0}, "moment_within_spheres_of_topmost_atoms_μB": {"Mo": 2.09}, "their_moment_within_spheres_in_the_crystal_μB": {"Mo": 1.75}}, "structure": {"cell": {"a": 5.187, "c": 14.612}, "sites": [["Mo", "6b", 0, 0, 0], ["F", "18e", 0.3591, 0, 0.25]], "relaxed_in": "r²SCAN+U (U = 2.7 eV on Mo)", "starting_structure": "a measured one from the Crystallography Open Database", "slab": {"atoms": 80, "thickness_A": 24.4, "surface_cell": {"a": 5.19, "b": 8.98, "gamma": 90.0}}}, "ground_state": {"method": "r²SCAN+U", "program": "dft", "energy_above_hull_meV_per_atom": 0, "magnetic_order": "antiferromagnetic"}, "notes_on_the_results": {"notes": ["Relaxing forms new Mo–F bonds of 2.12 Å in place of severed ones.", "It moves Mo atoms by up to 1.1 Å, so the values are of a face that has rearranged, and may no longer end as it was cut.", "Another cut of this face gives 1.21 J/m²."]}, "run_times": {"this_property": ["The learned potential PET-OMat, first guess at the structure, which DFT may not use (8 atoms): 9 s on 4 vCPUs (AMD EPYC).", "The learned potential PET-OMat, screening and relaxations of candidate slabs, 3 runs (at most 96 atoms): from 51 s (1 face) to 6.5 min (13 faces) on 16 vCPUs (Intel Xeon), summing to 8.9 min.", "r²SCAN+U relaxation in a fixed cell, 8 runs (spin-polarised, cell with vacuum): from 30 s (32 atoms, 12 k-points, 6 steps) to 2.6 min (48 atoms, 8 k-points, 10 steps) on 16 vCPUs (AMD EPYC), summing to 12 min.", "r²SCAN+U single point, 14 runs (spin-polarised): from 8 s (16 atoms, 56 k-points) to 2.1 min (80 atoms, 12 k-points, cell with vacuum) on 16 vCPUs (AMD EPYC), summing to 9.6 min.", "r²SCAN+U single point (8 atoms, 108 k-points, spin-polarised): 14 s on 4 vCPUs (AMD EPYC).", "r²SCAN+U single point with band energies, 4 runs (spin-polarised, cell with vacuum): from 75 s (48 atoms, 12 k-points, bands at 29 k-points) to 6.1 min (80 atoms, 12 k-points, bands at 29 k-points) on 16 vCPUs (AMD EPYC), summing to 13 min.", "r²SCAN+U single point with band energies (8 atoms, 4×4×4 k-mesh, bands at 1 k-point, spin-polarised): 6 s on 4 vCPUs (AMD EPYC).", "HSE06 single point with band energies (8 atoms, 4×4×4 k-mesh, bands at 1 k-point, spin-polarised): 17 s on 16 vCPUs (AMD EPYC).", "PBEsol+U single point (8 atoms, 25 k-points, spin-polarised): 6 s on 4 vCPUs (AMD EPYC).", "HSE06 single point, 5 runs (spin-polarised): from 23 s (8 atoms, 4×4×4 k-mesh) to 33 min (48 atoms, 6 k-points, cell with vacuum) on 16 vCPUs (AMD EPYC), summing to 1.8 h.", "Together these used 40 vCPU-hours.", "These runs were for 4 cuts of its faces together."]}}